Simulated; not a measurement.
{"formula": "Co2Ni7", "space_group": "P-31m", "property": "surface energy and work function", "of": {"face": "(0 0 0 1)", "termination": "3 Ni, with Co2Ni at 2.01 Å beneath it as cut"}, "method": {"name": "r²SCAN on a slab", "program": "dft", "known_error": "In our r²SCAN tests on four faces of Fe and Ni, work functions were 0.25 to 1.0 eV too low, and Fe's mean surface energy matched measurement; other magnets' are untested."}, "notes": ["The slab was started in the crystal's magnetic order, and no other was tried at the face.", "The surface stress is rough: in our test on one face of a metal, it went from 0.8 to 1.9 N/m with the mesh and the thickness.", "The moments are sizes, for each element's outermost atoms, however deep those lie. Each is within a sphere whose radius is about 0.4 of its atom's shortest bond, so a change in that bond at the face changes the value by that alone.", "The cut breaks 57.4 Ni–Ni (2.47 to 2.48 Å) bonds per nm², for the two new faces together.", "The slab is bare and stoichiometric. A learned potential (PET-OMat) chose its cut and starting positions, from which r²SCAN relaxed it. A reconstruction may have been missed, and no other thickness was tried.", "The remaining notes are on the crystal's structure and ground state.", "r²SCAN puts the magnetic metals Cr, Fe and Co too low in energy beside many of their compounds, so one that has been made can seem unstable, most of all where that element is among its competing phases.", "r²SCAN can give a metal moments that are too large, or that the real one lacks, and can choose the wrong order."], "structure": {"cell": {"a": 4.256, "c": 6.049}, "sites": [["Co", "2c", "1/3", "2/3", 0], ["Ni", "1a", 0, 0, 0], ["Ni", "6k", 0.3355, 0, 0.3322]], "relaxed_in": "r²SCAN", "starting_structure": "a calculated one from the Alexandria database", "slab": {"atoms": 18, "thickness_A": 12.1, "surface_cell": {"a": 4.26, "b": 4.26, "gamma": 120.0}}}, "values": {"surface_energy_J_per_m2": 2.03, "work_function_eV": 4.85, "tensile_surface_stress_averaged_over_directions_N_per_m": 2.4, "outer_atoms_move_out_from_slab_middle_A": {"Ni": -0.02}, "moment_within_spheres_of_topmost_atoms_μB": {"Ni": 0.85, "Co": 2.0}, "their_moment_within_spheres_in_the_crystal_μB": {"Ni": 0.79, "Co": 1.99}}, "ground_state": {"method": "r²SCAN", "program": "dft", "energy_above_hull_meV_per_atom": 13, "magnetic_order": "ferromagnetic"}, "run_times": {"this_property": ["The learned potential PET-OMat, first guess at the structure, which DFT may not use (9 atoms): 9 s on 4 vCPUs (AMD EPYC).", "The learned potential PET-OMat, screening and relaxations of candidate slabs, 3 runs (at most 96 atoms): from 45 s (1 face) to 91 s (13 faces) on 16 vCPUs, summing to 3.5 min.", "r²SCAN relaxation in a fixed cell, 5 runs (spin-polarised, cell with vacuum): from 15 s (18 atoms, 81 k-points, 4 steps) to 6.3 min (54 atoms, 25 k-points, 6 steps) on 16 vCPUs (AMD EPYC), summing to 17 min.", "r²SCAN single point, 8 runs (spin-polarised): from 36 s (18 atoms, 169 k-points, cell with vacuum) to 7.3 min (54 atoms, 64 k-points, cell with vacuum) on 16 vCPUs, summing to 26 min.", "r²SCAN single point, 2 runs (9 atoms, spin-polarised): 55 s (1,859 k-points) and 10 min (2,184 k-points) on 4 vCPUs (Intel Xeon).", "Together these used 13 vCPU-hours.", "These runs were for 5 cuts of its faces together."]}}